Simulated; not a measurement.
{"formula": "CsPbCo2Br8", "space_group": "R-3", "property": "orbital make-up of the electronic states", "method": {"name": "r²SCAN+U+rVV10 (U = 2.3 eV on Co), with Löwdin's projections of the states", "program": "our DFT code", "known_error": "In our tests on eleven compounds of Cr to Ni, VASP's U, which acts on other orbitals than our DFT code's, gave the d states 1 to 9 points more of the valence edge, in one made the lowest empty state another band's, and moved the d states' centre up by up to 0.4 eV and the anion's p down by up to 0.6 in the five where those were compared, while another choice of orbitals often changes a share by 10 to 60% of itself."}, "notes": ["Our DFT code projects the states on free atoms' orbitals, made orthogonal by Löwdin's method, and our own script averages over energy, so counts and shares are approximate.", "A shell's centre is the mean energy of the middle 80% of its filled states, over all its element's atoms, and its marks are the means around their 10% and 90% points. Its count includes its share of the bonds, so a formally empty shell has one too.", "Energies are from the Fermi level, and states are counted down to −12 eV, or −17 for Cs 5p, Pb 6s, Pb 6p and Br 4p. A shell may have gaps between its marks, so its centre is a mean and needn't be a level. Weight in a distant band can pull a mark far out, and the centre too.", "The U lowers the filled states of the shell that it acts on and raises the empty ones, so these figures depend on its size.", "Densities of states are of both spins, and are converged to about 5%, except beside narrow peaks and in dips. Those at the Fermi level are averaged over about 0.1 eV, so beside a steep edge they take in its tail.", "The empty d shell of Cs isn't projected on, though those of Ca, Sr and Ba are. So the other atoms' figures take in part of that weight, and can read up to about a fifth higher than they would beside one of those three.", "The rest of the states lies in shells that aren't named, such as most elements' outer s, or in no orbital, as between the atoms. Most metals' empty p shells aren't projected on, so their neighbours' counts and shares take in part of that weight.", "These states are calculated without spin–orbit coupling, which would split Br 4p, Cs 5p and Pb 6p.", "The remaining notes are on the crystal's structure and ground state.", "r²SCAN+U+rVV10 can choose the wrong magnetic order, or give one to a crystal that really has none."], "caution": "The crystal's structure or ground state is in some doubt; see the notes after the results.", "structure": {"cell": {"a": 6.788, "c": 29.12}, "sites": [["Cs", "3a", 0, 0, 0], ["Pb", "3b", 0, 0, 0.5], ["Co", "6c", 0, 0, 0.2504], ["Br", "6c", 0, 0, 0.3312], ["Br", "18f", -0.0157, 0.3416, 0.4425]], "relaxed_in": "r²SCAN+U+rVV10 (U = 2.3 eV on Co)", "starting_structure": "a calculated one from the Alexandria database"}, "values": {"filled_shells": {"Cs 5p": {"electrons_per_atom": 6.0, "centre_eV": -6.78, "lower_mark_eV": -6.9, "upper_mark_eV": -6.7}, "Pb 6s": {"electrons_per_atom": 1.8, "centre_eV": -7.02, "lower_mark_eV": -9.1, "upper_mark_eV": -1.2}, "Pb 6p": {"electrons_per_atom": 1.5, "centre_eV": null, "lower_mark_eV": null, "upper_mark_eV": -1.7}, "Co 3d": {"electrons_per_atom": 7.3, "centre_eV": -3.41, "lower_mark_eV": -4.9, "upper_mark_eV": -0.9}, "Br 4p": {"electrons_per_atom": 5.5, "centre_eV": -1.75, "lower_mark_eV": -3.7, "upper_mark_eV": -0.4}}, "states_at_the_fermi_level_per_eV_per_atom": 0.59, "mean_states_per_eV_per_atom_in_ranges_from_the_fermi_level": {"−1.5 to 0 eV": 1.3, "−0.3 to 0 eV": 0.86, "0 to 0.3 eV": 0.29, "0 to 1.5 eV": 0.058}, "shares_at_the_fermi_level_percent": {"Br 4p": 77, "Pb 6s": 11, "Co 3d": 10, "the rest": 1}, "states_at_the_fermi_level_per_eV_per_atom_of_its_element": {"Pb 6s": 0.77, "Pb 6p": 0.006, "Co 3d": 0.37, "Br 4p": 0.68}}, "ground_state": {"method": "r²SCAN+U+rVV10", "program": "our DFT code", "energy_above_hull_meV_per_atom": 85, "magnetic_order": "ferromagnetic", "kind_of_order_is_decided_in_this_method": false}, "notes_on_the_results": {"notes": ["Part of Pb 6p lies far down, among the s bands, which pull its lower mark down to −14.3 eV, and can pull its centre too, which comes out at −4.79 eV, so neither is given as a value.", "Within 1.5 eV of the Fermi level the density of states, per eV and atom and averaged over about 0.1 eV, is highest (1.62) at −1.20 eV. It stays above half of that from −2.98 to −0.08 eV, which reaches beyond those 1.5 eV. Within 1.5 eV of the Fermi level it is lowest (0.000) at +1.45 eV.", "The remaining notes are on the crystal's structure and ground state.", "The magnetic order is undecided, since the lowest states are too close to rank with confidence.", "The electrons with a U may settle in several states, and this is the lowest that a search found in this cell.", "The ground state's Fermi level lies about 0.2 eV below a gap of about 2.5 eV, with 1 hole between them for every 12 atoms.", "The crystal comes out as a metal with its U, which suits insulators: a U favours moments, and an order of charges or orbitals that would open a gap can be missed."]}, "run_times": {"this_property": ["Our DFT code, r²SCAN+U+rVV10 single point with density of states (12 atoms, 6×6×6 k-mesh, 12×12×12 k-mesh for the density of states, spin-polarised): 5.0 min on 16 vCPUs (Intel Xeon)."]}}